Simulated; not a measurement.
{"material": "Y2CuGe6", "space_group": "Amm2 (38)", "method": "Plane-wave PAW DFT in our DFT code, on a perfect, fully ordered crystal, which may really be disordered, or stable only at another pressure or temperature. The main method, r²SCAN, relaxed it at 0 K within its space group, and searched its primitive cell for a lower electronic or magnetic state. Its Fermi surface is in r²SCAN, PBEsol, LAK (the meta-GGA of Lebeda, Aschebrock and Kümmel), HSE06 and r²SCAN with spin–orbit coupling, all from that structure and any moments, with no further search. Spin–orbit coupling is left out unless it's named. The interpolated bands were cut into sheets at a row of energies, for a thermal mean at 295 K, and Chambers's formula was summed over the electrons' semiclassical orbits on them, without magnetic breakdown. Except in any section on phonons, the scattering isn't calculated. Every state is assumed to have either the same mean free path λ or the same relaxation time, whose size then cancels from the weak-field Hall coefficient. In r²SCAN, PBEsol and r²SCAN with spin–orbit coupling the sheets are the program's coarser ones, since the run with the usual ones failed. The Hall tensors for assumed scattering in r²SCAN, PBEsol and r²SCAN with spin–orbit coupling, at 295 K, and any bands' parts of them, come instead from further runs, in which our own code summed the weak-field limit of Chambers's formula over the sheets' triangles, with no orbits. Those sheets were cut at the usual accuracy, though in PBEsol and r²SCAN with spin–orbit coupling without the program's optional refinement.", "definitions": "The Hall tensor R is that of E = (R B) × J, and is negative for electrons. Its mean is a third of its trace. The Hall density is 1/|eR|, from that mean, and counts the carriers only for a single round pocket. ρλ is the resistivity times an equal path, and its mean is that of the mean conductivity. The Hall mobility is the size of the mean R over the mean resistivity, so in an anisotropic metal it mixes directions. It's left out where the anisotropy is extreme, or puts it above the mobility for every choice of axes. The ballistic conductance is per area of the named plane. x lies along a, y in the plane of a and b, and z at right angles to both.", "tests": "Our tests, as shares of a Hall tensor's largest component (or of 0.5e-10 m³/C, if that is more), for assumed scattering: in the main method, finer meshes and sheets moved about 4,000 metals' tensors at 0 K by a median 0.3%, about one in 100 by over 10%, and the worst by 56%. Our own sum over the triangles stands in for the orbits where the usual sheets failed, where ρλ differs over tenfold between directions, or where the tensors at 0 and 295 K lie very far apart. In PBEsol, VASP with BoltzTraP2 repeated 131 cells of up to 8 atoms within a median 2.5% for equal paths and 5% for equal times, though a tenth were over about 20% off, and the worst 73%. The finer settings moved the mean transverse magnetoresistance at 100 T nm by a median 0.3% of itself and up to 20%, where it's over 0.001%. HSE06's k-mesh is twice as coarse as the others', and neither it nor the phonons' meshes were tested.", "lab_check": "Our Hall coefficients missed their lab check, which was fixed beforehand for equal paths. In 15 nonmagnetic compounds at room temperature, two of them silicides and none an aluminide, the main method's differed from the measured ones by a median 59%, with one sign wrong, and 5 of 14 elements' signs were wrong too. For equal times the compounds' differed by 57%, with no sign wrong. With the phonons' own scattering they differed by 39%, with no sign wrong, in the 14 that gave a value. Most of the measurements are of films or were read off figures, and three doubtful ones were left out. Other studies of three of our worst misses, which we looked for only afterwards, differ from those used by up to tenfold and lie nearer to ours, so these figures may overstate our errors up to twofold.", "with_the_phonons'_scattering": "Its phonons weren't calculated, so its stability is unchecked too.", "Hall_coefficient_at_295_K_for_assumed_scattering_1e-10_m3_C": {"r²SCAN": {"equal_mean_free_paths": {"field along a": 4.82, "field along b": 11.3, "field along c": 8.44, "mean": 8.17}, "equal_relaxation_times": {"field along a": 2.86, "field along b": 8.84, "field along c": 1.82, "mean": 4.51}}, "PBEsol": {"equal_mean_free_paths": {"field along a": 4.09, "field along b": 10.1, "field along c": 6.66, "mean": 6.96}, "equal_relaxation_times": {"field along a": 3.19, "field along b": 9.26, "field along c": 1.22, "mean": 4.56}}, "LAK": {"equal_mean_free_paths": {"field along a": 4.06, "field along b": 10.7, "field along c": 8.32, "mean": 7.7}, "equal_relaxation_times": {"field along a": 2.81, "field along b": 8.43, "field along c": 1.63, "mean": 4.29}}, "HSE06": {"equal_mean_free_paths": {"field along a": 4.9, "field along b": 11.4, "field along c": 9.52, "mean": 8.62}, "equal_relaxation_times": {"field along a": 3.33, "field along b": 9.17, "field along c": 2.51, "mean": 5.0}}, "r²SCAN with spin–orbit coupling": {"equal_mean_free_paths": {"field along a": 4.84, "field along b": 11.1, "field along c": 8.41, "mean": 8.12}, "equal_relaxation_times": {"field along a": 2.9, "field along b": 8.76, "field along c": 1.78, "mean": 4.48}}}, "its_mean_for_equal_paths": {"sign": "All 5 methods with a value have it positive, though they share that assumption.", "range_across_methods_1e-10_m3_C": 1.66, "as_percent_of_their_mean_size": 21.0}, "from_that_mean": {"r²SCAN": {"sign": "as of holes", "Hall_density_1e22_per_cm3": 0.764, "Hall_density_per_atom": 0.148, "Hall_mobility_for_each_nm_of_path_cm2_V_s": 3.31}, "PBEsol": {"sign": "as of holes", "Hall_density_1e22_per_cm3": 0.897, "Hall_density_per_atom": 0.174, "Hall_mobility_for_each_nm_of_path_cm2_V_s": 2.88}, "LAK": {"sign": "as of holes", "Hall_density_1e22_per_cm3": 0.811, "Hall_density_per_atom": 0.158, "Hall_mobility_for_each_nm_of_path_cm2_V_s": 2.99}, "HSE06": {"sign": "as of holes", "Hall_density_1e22_per_cm3": 0.724, "Hall_density_per_atom": 0.141, "Hall_mobility_for_each_nm_of_path_cm2_V_s": 3.43}, "r²SCAN with spin–orbit coupling": {"sign": "as of holes", "Hall_density_1e22_per_cm3": 0.768, "Hall_density_per_atom": 0.149, "Hall_mobility_for_each_nm_of_path_cm2_V_s": 3.28}}, "by_band_in_r²SCAN_for_equal_paths": {"about": "The bands near the Fermi level, upwards in energy, but for those with next to no part. Two that a screw axis sticks together on a face of the zone count as one.", "bands": [{"percent_of_the_conductivity": 33.3, "part_of_the_mean_Hall_coefficient_1e-10_m3_C": 10.2}, {"percent_of_the_conductivity": 66.7, "part_of_the_mean_Hall_coefficient_1e-10_m3_C": -1.96}, {"percent_of_the_conductivity": 0.0, "part_of_the_mean_Hall_coefficient_1e-10_m3_C": -0.062}]}, "magnetoresistance": {"about": "The rise of the resistivity in a field, in % and to no finer than 0.001, for equal paths. It depends only on the field times the path. A mean is over fields and currents along x, y and z. These values have no lab check.", "transverse_mean": {"r²SCAN": {"100 T nm": 3.1, "1000 T nm": 82.0}, "PBEsol": {"100 T nm": 3.1, "1000 T nm": 82.0}, "LAK": {"100 T nm": 3.0, "1000 T nm": 80.0}, "HSE06": {"100 T nm": 3.1, "1000 T nm": 83.0}, "r²SCAN with spin–orbit coupling": {"100 T nm": 3.1, "1000 T nm": 82.0}}, "longitudinal_mean": {"r²SCAN": {"100 T nm": 1.0, "1000 T nm": 16.0}, "PBEsol": {"100 T nm": 1.0, "1000 T nm": 16.0}, "LAK": {"100 T nm": 1.0, "1000 T nm": 16.0}, "HSE06": {"100 T nm": 1.1, "1000 T nm": 16.0}, "r²SCAN with spin–orbit coupling": {"100 T nm": 1.1, "1000 T nm": 16.0}}, "in_r²SCAN_at_100_T_nm": {"field along x": {"current along x": 1.2, "current along y": 2.3, "current along z": 2.3}, "field along y": {"current along x": 3.1, "current along y": 1.1, "current along z": 2.4}, "field along z": {"current along x": 4.6, "current along y": 3.8, "current along z": 0.78}}}, "Fermi_surface": {"r²SCAN": {"rho_lambda_1e-16_ohm_m2": {"along a": 21.9, "along b": 20.4, "along c": 37.0, "mean": 24.7}, "mean_speed_1e5_m_s": 7.84, "ballistic_conductance_1e15_S_m2": {"(001)": 0.227, "(100)": 0.339, "(010)": 0.356, "(110)": 0.316, "(101)": 0.337, "(011)": 0.352, "(111)": 0.315}}, "PBEsol": {"rho_lambda_1e-16_ohm_m2": {"along a": 21.2, "along b": 20.3, "along c": 36.4, "mean": 24.2}, "mean_speed_1e5_m_s": 7.31, "ballistic_conductance_1e15_S_m2": {"(001)": 0.231, "(100)": 0.349, "(010)": 0.36, "(110)": 0.324, "(101)": 0.346, "(011)": 0.356, "(111)": 0.323}}, "LAK": {"rho_lambda_1e-16_ohm_m2": {"along a": 23.1, "along b": 21.3, "along c": 37.8, "mean": 25.7}, "mean_speed_1e5_m_s": 8.08, "ballistic_conductance_1e15_S_m2": {"(001)": 0.222, "(100)": 0.325, "(010)": 0.342, "(110)": 0.301, "(101)": 0.323, "(011)": 0.339, "(111)": 0.3}}, "HSE06": {"rho_lambda_1e-16_ohm_m2": {"along a": 22.1, "along b": 20.7, "along c": 38.5, "mean": 25.1}, "mean_speed_1e5_m_s": 8.9, "ballistic_conductance_1e15_S_m2": {"(001)": 0.22, "(100)": 0.336, "(010)": 0.35, "(110)": 0.312, "(101)": 0.333, "(011)": 0.347, "(111)": 0.311}}, "r²SCAN with spin–orbit coupling": {"rho_lambda_1e-16_ohm_m2": {"along a": 22.0, "along b": 20.5, "along c": 37.1, "mean": 24.8}, "mean_speed_1e5_m_s": 7.82, "ballistic_conductance_1e15_S_m2": {"(001)": 0.226, "(100)": 0.338, "(010)": 0.355, "(110)": 0.315, "(101)": 0.335, "(011)": 0.352, "(111)": 0.314}}}, "at_0_K": {"Hall_coefficient_1e-10_m3_C": {"r²SCAN": {"equal_mean_free_paths": {"field along a": 5.87, "field along b": 12.4, "field along c": 11.9, "mean": 10.1}, "equal_relaxation_times": {"field along a": 3.32, "field along b": 9.3, "field along c": 3.0, "mean": 5.21}}}, "largest_change_of_a_component_with_finer_meshes_and_sheets_in_r²SCAN": {"equal_mean_free_paths": {"1e-10_m3_C": 0.029, "percent_of_the_largest_component": 0.2}, "equal_relaxation_times": {"1e-10_m3_C": 0.027, "percent_of_the_largest_component": 0.3}}}, "copper_calculated_likewise": {"Hall_coefficient_at_295_K_1e-10_m3_C": {"with_the_phonons'_scattering": {"r²SCAN": -0.399, "PBEsol": -0.389, "RPBE": -0.477}, "equal_mean_free_paths": {"r²SCAN": -0.357, "PBEsol": -0.358, "LAK": -0.35, "HSE06": -0.375}, "equal_relaxation_times": {"r²SCAN": -0.452, "PBEsol": -0.453, "LAK": -0.444, "HSE06": -0.472}}, "transverse_magnetoresistance_at_100_T_nm_percent": {"r²SCAN": 0.027, "PBEsol": 0.027, "LAK": 0.027, "HSE06": 0.028}}, "structure_in_r²SCAN": {"conventional_cell": {"lengths_A": [4.0944, 4.0075, 21.3313], "angles_deg": [90.0, 90.0, 90.0]}, "primitive_vectors_A": [[4.0944, 0.0, 0.0], [0.0, 2.0038, 10.6656], [0.0, -2.0038, 10.6656]], "fractional_sites": [["Y", 0.0, 0.0003, 0.0003], ["Y", 0.0, 0.3345, 0.3345], ["Cu", 0.5, 0.5564, 0.5564], ["Ge", 0.0, 0.6155, 0.6155], ["Ge", 0.0, 0.7307, 0.7307], ["Ge", 0.5, 0.1162, 0.1162], ["Ge", 0.5, 0.2318, 0.2318], ["Ge", 0.5, 0.448, 0.448], ["Ge", 0.5, 0.8768, 0.8768]]}, "run_times": ["r²SCAN relaxation of the crystal, with a search for lower electronic states, in our DFT code (9 atoms): 294 s on 32 vCPUs (AMD EPYC).", "r²SCAN Fermi sheets at 295 K, with their orbits in a magnetic field, in our DFT code, in which at least one calculation stopped for want of memory: 236 s on 16 vCPUs (Intel Xeon).", "r²SCAN Fermi sheets at 295 K, with their orbits in a magnetic field, in our DFT code (9 atoms): 320 s on 16 vCPUs (Intel Xeon).", "r²SCAN Fermi sheets at 0 K, with their orbits in a magnetic field, in our DFT code, 2 runs (9 atoms): 57 to 201 s each on 16 vCPUs (AMD EPYC, Intel Xeon).", "PBEsol Fermi sheets at 295 K, with their orbits in a magnetic field, in our DFT code, in which at least one calculation stopped for want of memory: 244 s on 16 vCPUs (Intel Xeon).", "PBEsol Fermi sheets at 295 K, with their orbits in a magnetic field, in our DFT code (9 atoms): 109 s on 16 vCPUs (Intel Xeon).", "LAK Fermi sheets at 295 K, with their orbits in a magnetic field, in our DFT code (9 atoms): 338 s on 16 vCPUs (Intel Xeon).", "HSE06 Fermi sheets at 295 K, with their orbits in a magnetic field, in our DFT code (9 atoms): 502 s on 16 vCPUs (AMD EPYC).", "r²SCAN with spin–orbit coupling Fermi sheets at 295 K, with their orbits in a magnetic field, in our DFT code, in which at least one calculation stopped for want of memory: 499 s on 16 vCPUs (Intel Xeon).", "r²SCAN with spin–orbit coupling Fermi sheets at 295 K, with their orbits in a magnetic field, in our DFT code (9 atoms): 271 s on 16 vCPUs (AMD EPYC 9755).", "r²SCAN Fermi sheets at 295 K, for the sum over their triangles, in our DFT code (9 atoms): 738 s on 16 vCPUs (AMD EPYC).", "PBEsol Fermi sheets at 295 K, for the sum over their triangles, in our DFT code (9 atoms): 94 s on 16 vCPUs (AMD EPYC).", "r²SCAN with spin–orbit coupling Fermi sheets at 295 K, for the sum over their triangles, in our DFT code (9 atoms): 467 s on 16 vCPUs (Intel Xeon)."]}